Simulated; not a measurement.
{"formula": "SrTiO3", "space_group": "P6_3/mmc", "property": "point defect", "of": {"defect": "Ti vacancy", "site": ["Ti", "4f", "1/3", "2/3", 0.6532]}, "method": {"name": "r²SCAN supercell at one k-point, searched from several starting structures in PBEsol, corrected for its size, and set against HSE06's band edges", "program": "VASP 6.6.1, with our DFT code for the band edges and the permittivity, and pydefect 0.10.1 for the correction"}, "notes": ["Only the nearest neighbours are listed, so longer bonds may be left out.", "The remaining notes are on the crystal's structure and ground state.", "The gap in r²SCAN is typically 20 to 30% too narrow, by our tests."], "caution": "Some of these results are doubtful; see the notes after them.", "structure": {"cell": {"a": 5.576, "c": 13.743}, "sites": [["Sr", "2b", 0, 0, 0.25], ["Sr", "4f", "1/3", "2/3", 0.1037], ["Ti", "2a", 0, 0, 0], ["Ti", "4f", "1/3", "2/3", 0.6532], ["O", "6h", 0.5112, 0.0224, 0.25], ["O", "12k", 0.1644, 0.3288, 0.582]], "relaxed_in": "r²SCAN", "starting_structure": "a calculated one from the Materials Project"}, "values": {"stable_charges": null, "transition_levels": null, "formation_energy_with_fermi_level_at_valence_band_top_eV": null, "formation_energy_with_fermi_level_in_mid_gap_eV": null}, "ground_state": {"method": "r²SCAN", "program": "our DFT code", "energy_above_hull_meV_per_atom": 47, "magnetic_order": "none"}, "notes_on_the_results": {"notes": ["Charges from +2 to −4 were calculated, in a supercell of 90 atoms whose images lie 9.7 Å apart. There, at one mean-value k-point, away from Γ, VASP relaxed 44 defect structures with PBEsol, and then, with r²SCAN, the best at each charge that the defect held. A relaxation stops, often at its first step in the second functional, once it is predicted to gain under 4 meV more in the first or 8 meV in the second, and that gain is counted. One that runs out of steps may have up to 50 meV left. The size correction (after Kumagai and Oba) uses a static permittivity of 78 to over 200 by axis. Of two sites it is on the one that is lowest at a charge of −4, by 1.54 eV in PBEsol. Its other charges were started only there, and on another site its levels may differ.", "The band edges are HSE06's, by our DFT code, 3.3 eV apart. Aligned by the mean electrostatic potential, HSE06's valence-band top lies 0.70 eV below r²SCAN's, and its conduction-band bottom 0.40 eV above r²SCAN's, whose gap is 2.23 eV with the supercell's settings. Unless it is said below, a deep level stays put while those edges move, so its depth changes by that edge's shift.", "The defect's levels aren't settled, since at a charge of 0 a run didn't finish or didn't settle.", "The study goes on without counting those runs of the defect, so none of the numbers below is settled. Started from the distortion around one of the defect's states, the perfect supercell falls by 0.39 eV in PBEsol, and each state's energy may hold a gain of that kind. As the Fermi level rises through the gap, the defect's charge goes from +2 to +1, then 0, then −4. (+2/+1) lies 0.59 eV above the valence-band top and 2.75 eV below the conduction-band bottom. (+1/0) lies 0.82 eV above the valence-band top and 2.52 eV below the conduction-band bottom. (0/−4) lies 0.94 eV above the valence-band top and 2.39 eV below the conduction-band bottom. It takes more than one electron at once (negative U), and there the charge −1 lies 0.05 eV higher, −2 lies 0.16 eV higher and −3 lies 0.42 eV higher with its hole self-trapped (and its self-interaction taken out).", "At a charge of −4, its 6 nearest O (at first 1.90 to 2.01 Å away) move about 0.2 Å outwards. At a charge of 0, one O atom nearby moves 1.4 Å towards the site, and then has 2 O at 1.45 to 1.48 Å. At a charge of +1, with one unpaired electron and 83% of the atoms' spin on three O, one O atom nearby moves 1.4 Å towards the site, and then has 2 O at 1.36 Å. At a charge of +2, one O atom nearby moves 1.8 Å, into the empty site, and then has 2 O at 1.46 Å, and 5 atoms have between them formed 3 O–O bonds of 1.45 to 1.51 Å.", "Formation energy, not settled: 1.84 eV with the Fermi level in mid-gap (3.33 eV at the valence-band top and −4.83 eV at the conduction-band bottom), under the conditions of growth that favour the defect most, with a chemical potential, counted from the element at 0 K, of −7.92 eV for Ti, in equilibrium with O₂ gas at 1000 K and 1 bar and solid Sr₄Ti₃O₁₀ from the Materials Project. Under the conditions that favour it least, it costs 4.13 eV more. Where the energy is below zero, the defect would form until it had moved the Fermi level.", "At a charge of 0 the defect can capture an electron from the conduction-band bottom, which frees 2.34 eV. Its luminescence isn't settled, since with the atoms held the charge of −1 didn't stay on the defect, so these numbers are only for information. The atoms then move, by 6.9 amu^½ Å in mass-weighted distance, and give 2.52 eV to phonons, which is more than that, so it gives off no light. Of that relaxation, 0.15 eV is the correction for the cell's size, mostly for the ions' polarisation beyond it. The motion and its forces are only those within the cell. By the forces that set off that motion, the phonons' mean energy is 12 meV, and so the Huang–Rhys factor is 219. The two states' parabolas cross 0.00 eV up, which is the classical barrier to capture without light. Any error in HSE06's gap passes into these energies. This capture is at the level (0/−1), 0.99 eV above the valence-band top and 2.34 eV below the conduction-band bottom. That isn't among the levels above, since the state at a charge of −1 misses being stable by 0.05 eV where it comes nearest. In that state, with one unpaired electron and 86% of the atoms' spin on two O, its 6 nearest O (at first 1.90 to 2.01 Å away) move by up to 0.5 Å outwards and 0.5 Å inwards, and two O have formed a bond of 1.35 Å.", "At a charge of 0 at least one starting structure didn't settle, or rearranged the whole cell, and is left out. At a charge of −2 or above, the vacancy's holes can bond the anions around it in many ways. So further starting structures brought those anions together, or moved one towards the empty site. The most promising new structures, if any, were also relaxed in r²SCAN, and count where it finds them clearly lower. A still lower one isn't ruled out.", "The remaining notes are on the crystal's structure and ground state.", "The crystal lies 47 meV per atom above another structure of this formula, one from the Materials Project in space group I4/mcm."], "on_the_method": {"known_error": "This sort of defect wasn't checked systematically, but donors' levels deeper than 0.1 eV were 0.4 eV from measured ones on average, and anion vacancies' 0.6 eV; formation energies were 0.5 eV off for Schottky and Frenkel pairs, nearly all in halides, and a like calculation of neutral oxygen vacancies was 0.8 eV off."}}, "run_times": {"this_property": ["Our DFT code, r²SCAN single point (30 atoms, 32 k-points): 21 s on 4 vCPUs (Intel Xeon).", "Our DFT code, HSE06 single point (30 atoms, 32 k-points): 61 s on 16 vCPUs (Intel Xeon).", "Our DFT code, r²SCAN single point with band energies (30 atoms, 81 k-points, bands at 4 k-points): 26 s on 4 vCPUs (Intel Xeon).", "Our DFT code, r²SCAN DFPT Γ-point phonons, permittivity and Born charges with their ground state (30 atoms, 50 k-points, further k-points of its own for the field's response): 2.3 min on 16 vCPUs (AMD EPYC).", "pydefect, finite-size charge corrections, 45 runs: 2 to 8 s each on 4 vCPUs, summing to 2.4 min.", "Its runs, timed or not, include those on the perfect crystal, and any on an element, but not those behind its hull of competing phases."]}}